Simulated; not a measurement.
{"formula": "CaYRhPd", "space_group": "P4mm", "property": "orbital make-up of the electronic states", "method": {"name": "r²SCAN, with Löwdin's projections of the states", "program": "our DFT code", "known_error": "In our tests on 61 crystals, our DFT code and VASP agreed within 0.05 eV on a centre and 1 point on a share nine times in ten, but another choice of orbitals often changes a share by 10 to 60% of itself, and typically moves a centre by 0.1 eV, or by 0.3 for an early metal's d and 0.7 for a metal's p."}, "notes": ["Our DFT code projects the states on free atoms' orbitals, made orthogonal by Löwdin's method, and our own script averages over energy, so counts and shares are approximate.", "A shell's centre is the mean energy of the middle 80% of its filled states, over all its element's atoms, and its marks are the means around their 10% and 90% points. Its count includes its share of the bonds, so a formally empty shell has one too.", "Energies are from the Fermi level, and states are counted down to −12 eV, or −17 for Y 4d. A shell may have gaps between its marks, so its centre is a mean and needn't be a level. Weight in a distant band can pull a mark far out, and the centre too.", "Densities of states are of both spins, and are converged to about 5%, except beside narrow peaks and in dips. Those at the Fermi level are averaged over about 0.1 eV, so beside a steep edge they take in its tail.", "The rest of the states lies in shells that aren't named, such as most elements' outer s, or in no orbital, as between the atoms. Most metals' empty p shells aren't projected on, so their neighbours' counts and shares take in part of that weight.", "The empty d shell of Ca is projected on for the shares, and not for the counts.", "The d shells of Ca and Y are wide enough to take in part of the neighbours' states, so their weight in the filled states and at the Fermi level can be too high."], "structure": {"cell": {"a": 3.433, "c": 7.041}, "sites": [["Ca", "1a", 0, 0, 0], ["Y", "1a", 0, 0, 0.4849], ["Rh", "1b", 0.5, 0.5, 0.2635], ["Pd", "1b", 0.5, 0.5, 0.7289]], "relaxed_in": "r²SCAN", "starting_structure": "a calculated one from the Alexandria database"}, "values": {"filled_shells": {"Y 4d": {"electrons_per_atom": 2.0, "centre_eV": -2.38, "lower_mark_eV": -3.7, "upper_mark_eV": -0.4}, "Rh 4d": {"electrons_per_atom": 8.7, "centre_eV": -2.06, "lower_mark_eV": -3.1, "upper_mark_eV": -1.3}, "Pd 4d": {"electrons_per_atom": 9.5, "centre_eV": -2.95, "lower_mark_eV": -3.6, "upper_mark_eV": -1.9}}, "states_at_the_fermi_level_per_eV_per_atom": 0.31, "mean_states_per_eV_per_atom_in_ranges_from_the_fermi_level": {"−1.5 to 0 eV": 0.54, "−0.3 to 0 eV": 0.42, "0 to 0.3 eV": 0.23, "0 to 1.5 eV": 0.49}, "shares_at_the_fermi_level_percent": {"Y 4d": 27, "Rh 4d": 25, "Ca 3d": 12, "Pd 4d": 10, "the rest": 26}, "states_at_the_fermi_level_per_eV_per_atom_of_its_element": {"Ca 3d": 0.15, "Y 4d": 0.34, "Rh 4d": 0.31, "Pd 4d": 0.13}}, "ground_state": {"method": "r²SCAN", "program": "our DFT code", "energy_above_hull_meV_per_atom": 41, "magnetic_order": "none"}, "notes_on_the_results": {"notes": ["Within 1.5 eV of the Fermi level the density of states, per eV and atom and averaged over about 0.1 eV, is highest (1.66) at the lower end of that range. Within 1.5 eV of the Fermi level it is lowest (0.20) at +0.15 eV."]}, "run_times": {"this_property": ["Our DFT code, r²SCAN single point with density of states, 2 runs (4 atoms, 500 k-points, 3,610-point k-mesh for the density of states): 31 to 34 s each on 4 vCPUs (AMD EPYC).", "Of these, the runs added for the analysis of the shells (methods run: r²SCAN) used 2.3 vCPU-minutes.", "Of these, the runs added for the analysis of the Fermi level (methods run: r²SCAN) used 2.1 vCPU-minutes.", "A calculation may also rest on runs that weren't added for it."]}}